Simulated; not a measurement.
{"formula": "Cu2HfTe2Se", "space_group": "C2/m", "property": "point defect", "of": {"defect": "N on Se's site"}, "method": {"name": "r²SCAN supercell at one k-point, searched from several starting structures in PBEsol, corrected for its size, and set against HSE06's band edges", "program": "VASP 6.6.1, with our DFT code for the band edges and the permittivity, and pydefect 0.10.1 for the correction", "known_error": "Twenty-four acceptors' levels were 0.26 eV from measured ones on average, and mostly too deep; formation energies were 0.5 eV off for Schottky and Frenkel pairs, nearly all in halides, and a like calculation of neutral oxygen vacancies was 0.8 eV off."}, "notes": ["Charges from +1 to −1 were calculated, in a supercell of 48 atoms whose images lie 10.8 Å apart. There, at one mean-value k-point, away from Γ, VASP relaxed ten defect structures with PBEsol, and then, with r²SCAN, the best at each charge that the defect held. A relaxation stops, often at its first step in the second functional, once it is predicted to gain under 4 meV more in the first or 8 meV in the second, and that gain is counted. One that runs out of steps may have up to 50 meV left. The size correction (after Kumagai and Oba) uses a static permittivity of 11 to 20 by axis.", "N₂ is taken as no richer than at 1000 K and 1 bar, and all else is at 0 K.", "Only the nearest neighbours are listed, so longer bonds may be left out.", "The remaining notes are on the crystal's structure and ground state.", "r²SCAN puts Cu's and Ag's filled d levels too high, so such a compound's gap is typically 0.6 to 1.1 eV too narrow, and can close."], "caution": "Some of these results are doubtful; see the notes after them.", "structure": {"cell": {"a": 19.885, "b": 4.021, "c": 7.238, "beta": 98.39}, "sites": [["Cu", "4i", 0.0451, 0, 0.1569], ["Cu", "4i", 0.287, 0, 0.5761], ["Hf", "4i", 0.3579, 0, 0.9488], ["Te", "4i", 0.2498, 0, 0.2166], ["Te", "4i", 0.419, 0, 0.6294], ["Se", "4i", 0.083, 0, 0.854]], "relaxed_in": "r²SCAN", "starting_structure": "a calculated one from the Open Quantum Materials Database"}, "values": {"host_band_gap_eV": 0.89, "stable_charges": [0, -1], "transition_levels": [{"charges": "0/-1", "above_valence_band_eV": 0.02, "below_conduction_band_eV": 0.86, "kind": "shallow acceptor"}], "formation_energy_with_fermi_level_at_valence_band_top_eV": {"0": 1.8, "-1": 1.82}, "formation_energy_with_fermi_level_in_mid_gap_eV": 1.38, "growth_for_these_energies": {"favours_the_defect": "most", "chemical_potentials_from_elements_at_0_K_eV": {"N": -1.56, "Se": -0.99}, "in_equilibrium_with": ["the phases into which the crystal would decompose, in its place", "elemental Cu", "solid Cu₇Te₄ from OQMD", "solid HfSe₂ from the Materials Project", "solid Cu₂HfTe₃ from the Materials Project", "solid Hf₂N₂Se (structure by analogy)"]}}, "ground_state": {"method": "r²SCAN", "program": "our DFT code", "energy_above_hull_meV_per_atom": 14, "magnetic_order": "none"}, "notes_on_the_results": {"notes": ["Aligned by the mean electrostatic potential, HSE06's valence-band top lies 0.31 eV below r²SCAN's, and its conduction-band bottom 0.09 eV above r²SCAN's, whose gap is 0.49 eV with the supercell's settings. These values leave out spin–orbit coupling, which narrows the ground state's gap by 0.09 eV. Unless it is said below, a deep level stays put while those edges move, so its depth changes by that edge's shift.", "The level (0/−1) is shallow: no deeper state of its hole was found by a search that began in PBEsol, and a hydrogen-like model with a calculated band mass of 0.35 free-electron masses binds it by roughly 0.024 eV.", "At a charge of −1, it has 2 Hf at 2.01 Å and 2 Cu at 2.07 to 2.15 Å, where Se had 2 Cu at 2.42 to 2.54 Å and 2 Hf at 2.64 Å, and lies 0.7 Å off the site.", "These energies put the crystal 14 meV per atom above its competing phases of other formulas, which is within the functional's error, so it is taken as level with them, which narrows the chemical potentials' range or fixes them.", "With the Fermi level at the valence-band top, the formation energy is 6.09 eV at a charge of +1. By these runs that charge is never stable, and in a larger cell the defect may not keep it."]}, "run_times": {"this_property": ["Our DFT code, r²SCAN single point (12 atoms, 36 k-points): 14 s on 4 vCPUs (AMD EPYC).", "Our DFT code, HSE06 single point with band energies (12 atoms, 64 k-points, bands at 4 k-points): 6.8 min on 16 vCPUs (AMD EPYC).", "Our DFT code, HSE06 single point (12 atoms, 64 k-points): 3.2 min on 16 vCPUs (AMD EPYC).", "Our DFT code, r²SCAN single point with band energies (12 atoms, 80 k-points, bands at 4 k-points): 19 s on 4 vCPUs (AMD EPYC).", "Our DFT code, r²SCAN DFPT Γ-point phonons, permittivity and Born charges with their ground state (12 atoms, 135 k-points, 375-point k-mesh for the density and further k-points of its own for the field's response): 5.8 min on 16 vCPUs (AMD EPYC).", "pydefect, finite-size charge corrections, 9 runs: 2 to 3 s each on 4 vCPUs, summing to 20 s.", "Its runs, timed or not, include those on the perfect crystal, and any on an element, but not those behind its hull of competing phases."]}}